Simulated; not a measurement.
{"formula": "YPdTl", "space_group": "P-62m", "property": "electric field gradients and quadrupole couplings", "method": {"name": "r²SCAN", "program": "our DFT code", "known_error": "In our tests on 74 crystals, 83 quadrupole couplings of various elements lay typically 10% from the measured ones, and within 25% four times in five, though small ones can be far off."}, "notes": ["The gradients are for atoms at rest. Vzz is the tensor's principal value of largest size. A coupling is the size of eQVzz/h, for the isotope's tabulated quadrupole moment Q (Stone, IAEA, INDC(NDS)-0833, 2021). A site's number counts its element's sites in the structure's order.", "Spin–orbit coupling is left out, which can move the gradients at and beside Tl. In our tests it moved some heavy elements' by next to nothing, and Bi's in Bi₂Se₃ by over half.", "We haven't compared a gradient at Tl with measurement, so the known error doesn't cover it."], "caution": "Some of these results are doubtful; see the notes after them.", "structure": {"cell": {"a": 7.805, "c": 3.778}, "sites": [["Y", "3f", 0.403, 0, 0], ["Pd", "1a", 0, 0, 0], ["Pd", "2d", "1/3", "2/3", 0.5], ["Tl", "3g", 0.7327, 0, 0.5]], "relaxed_in": "r²SCAN", "starting_structure": "a calculated one from the Materials Project"}, "values": {"sites": {"Y": {"Vzz_1e21_V_per_m2": 2.28, "asymmetry": 0.19}, "Pd1": {"Vzz_1e21_V_per_m2": 3.54, "asymmetry": 0.0, "Vzz_axis": "along c", "isotope": "105Pd", "quadrupole_coupling_size_MHz": 56.5, "highest_NQR_line_MHz": 16.9}, "Pd2": {"Vzz_1e21_V_per_m2": 14.2, "asymmetry": 0.0, "Vzz_axis": "along c", "isotope": "105Pd", "quadrupole_coupling_size_MHz": 226, "highest_NQR_line_MHz": 67.9}, "Tl": {"Vzz_1e21_V_per_m2": -18.9, "asymmetry": 0.33}}}, "ground_state": {"method": "r²SCAN", "program": "our DFT code", "energy_above_hull_meV_per_atom": 0, "magnetic_order": "none"}, "notes_on_the_results": {"notes": ["By Löwdin's projections, Pd1's d orbitals hold 9.33 electrons, and dxy + dx²−y² − (dxz + dyz)/2 − dz² is +0.03, with z along the axis of Vzz; Pd2's d orbitals hold 9.33 electrons, and dxy + dx²−y² − (dxz + dyz)/2 − dz² is −0.01, with z along the axis of Vzz. These counts move charge from anions to cations, so they compare only between sites with like neighbours, and to about 0.03 electron. A positive imbalance makes Vzz more positive, but uneven p orbitals, which aren't counted, often outweigh it.", "The gradient at Pd1 and Pd2 is what is left of large parts that cancel. In our repeats of gradients over 0.3 × 10²¹ V/m² that passed our other checks, our DFT code's and VASP's sizes differed by over a quarter at 3 of 36 sites of Pd and 12 of 55 of Pt.", "At Y and Tl, a coarser mesh of k-points may change the gradient by up to a quarter, or by 0.04 × 10²¹ V/m² where it is small.", "The remaining notes are on the crystal's structure and ground state.", "Learned potentials relaxed some other structures of this formula and put them higher, and DFT didn't calculate them, so one may still be lower."]}, "run_times": {"this_property": ["Our DFT code, r²SCAN single point with electric field gradients (9 atoms, 2,662 k-points): 24 s on 16 vCPUs (AMD EPYC).", "Our DFT code, r²SCAN single point with electric field gradients (9 atoms, 1,088 k-points): 27 s on 4 vCPUs (AMD EPYC).", "Our DFT code, r²SCAN single point (9 atoms, 637 k-points): 32 s on 4 vCPUs (AMD EPYC).", "Together these used 10 vCPU-minutes."]}}